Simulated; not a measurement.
{"formula": "Zn2GaAl3", "space_group": "P6_3/mmc", "property": "relaxed structure and formation energy", "method": {"name": "r²SCAN", "program": "dft", "known_error": "On alloys and other crystals with few anions or none in our tests, it missed measured formation enthalpies by 0.05 eV per atom and volumes by 1.5% on average. Its competing phases and elements may have used any of our builds. Put on one zero, their energies agreed within 0.13 meV per atom in nine of ten, but about one magnetic run in fifty ended in another state."}, "notes": ["A learned potential took the relaxation's first steps, and DFT finished it. No distortion of lower symmetry was looked for, except any that an order of spins or orbitals brings, so the crystal may be unstable against one.", "The hull is built from a list of measured and predicted phases of these elements, in the same method. Most of those were relaxed by a learned potential and then loosely by DFT, which in a few left the potential's cell as it was.", "The states at the Fermi level are averaged over about 0.1 eV.", "A label such as Al1 counts that element's sites, in the structure's order.", "The formation energy is relative to hcp Zn, α-Ga and fcc Al.", "Our list of phases has no other structure of this formula, so none was compared."], "values": {"formation_energy_eV_per_atom": 0.047, "energy_above_hull_meV_per_atom": 47, "cohesive_energy_eV_per_atom": 2.71, "band_gap_eV": 0.0, "states_at_fermi_level_per_eV_per_atom": 0.31, "unenhanced_sommerfeld_coefficient_mJ_per_K2_per_mol_of_atoms": 0.73, "density_g_per_cm3": 4.99, "volume_Å3_per_atom": 15.61, "magnetic_order": "none", "dimensions_of_bonding": 3, "is_polar": false, "nearest_neighbours_Å": {"Zn–Al": 2.75, "Ga–Ga": 2.83}, "neighbours": {"Zn": "6 Al at 2.75 Å and 6 Zn at 2.83 Å [cuboctahedron]", "Ga": "6 Ga at 2.83 Å and 6 Al at 2.84 Å [anticuboctahedron]", "Al1": "6 Zn at 2.75 Å and 6 Al at 2.83 Å [cuboctahedron]", "Al2": "3 Zn at 2.75 Å, 6 Al at 2.83 Å and 3 Ga at 2.84 Å [cuboctahedron]"}, "lowest_mixture_of_other_formulas": [{"formula": "Al", "share_of_atoms": 0.5}, {"formula": "Zn", "share_of_atoms": 0.333}, {"formula": "Ga", "share_of_atoms": 0.167}], "energy_above_that_mixture_meV_per_atom": 47}, "structure": {"cell": {"a": 2.832, "c": 26.969}, "sites": [["Zn", "4f", "1/3", "2/3", 0.0819], ["Ga", "2b", 0, 0, 0.25], ["Al", "2a", 0, 0, 0], ["Al", "4f", "1/3", "2/3", 0.6637]], "relaxed_in": "r²SCAN", "before_relaxation": {"source": "a calculated one from the Alexandria database", "space_group": "P6_3/mmc", "cell": {"a": 2.855, "c": 27.894}, "sites": [["Zn", "4f", "1/3", "2/3", 0.0815], ["Ga", "2b", 0, 0, 0.25], ["Al", "2a", 0, 0, 0], ["Al", "4f", "1/3", "2/3", 0.6634]]}}, "notes_on_the_results": {"notes": ["The relaxed crystal is itself among the listed phases, one from Alexandria.", "No lower state came from starting with parallel spins."]}, "run_times": {"relaxation_and_ground_state": ["The learned potential PET-MAD, first guess at the structure, which DFT may not use (12 atoms): 16 s on 4 vCPUs (AMD EPYC).", "r²SCAN single point, 5 runs (12 atoms): from 9 s (64 k-points, spin-polarised) to 15 s (288 k-points, spin-polarised, light settings) on 4 vCPUs (AMD EPYC), summing to 60 s.", "r²SCAN relaxation, 2 runs (12 atoms): 7 s (338 k-points, 5 steps) and 13 s (578 k-points, 6 steps) on 16 vCPUs (AMD EPYC).", "r²SCAN single point with band energies (12 atoms, 392 k-points, bands at 136 k-points): 8 s on 16 vCPUs (AMD EPYC).", "Together these used 13 vCPU-minutes."]}}